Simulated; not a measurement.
{"formula": "Cs2EuF6", "space_group": "P-3m1", "property": "band gap", "method": {"name": "HSE06, without phonons or spin–orbit coupling", "program": "dft", "known_error": "We have no test on trivalent europium, whose empty 4f level may set the gap, and in our tests on three chalcogenides of divalent europium, whose gaps start from 4f levels, HSE06 was 1 to 1.5 eV narrower than the measured gap."}, "notes": ["The least direct gap is taken within one spin.", "HSE06 with spin–orbit coupling isn't set up here for magnets.", "Spin–orbit coupling, which is left out, splits a partly filled f shell, and may change this gap markedly.", "The remaining notes are on the crystal's structure and ground state.", "r²SCAN puts Eu's filled 4f levels too high, which narrows the gap of a compound of divalent Eu or closes it, and its volume can be 5% too small. It also binds trivalent Eu too weakly, by about 0.6 eV for each Eu atom beyond its usual error, in our test against measurement.", "r²SCAN can choose the wrong magnetic order, or give one to a crystal that really has none."], "caution": "The crystal's structure or ground state is in some doubt; see the notes after the results.", "structure": {"cell": {"a": 6.56, "c": 4.902}, "sites": [["Cs", "2d", "1/3", "2/3", 0.2938], ["Eu", "1a", 0, 0, 0], ["F", "6i", 0.1602, 0.8398, 0.7727]], "relaxed_in": "r²SCAN", "starting_structure": "a calculated one from the Alexandria database"}, "values": {"band_gap_eV": 2.03, "gap_type": "indirect, but nearly direct", "valence_top_at": "A", "conduction_bottom_at": "M", "least_direct_gap_eV": 2.05, "least_direct_gap_at": "A", "band_gap_with_spin_orbit_eV": null}, "ground_state": {"method": "r²SCAN", "program": "dft", "energy_above_hull_meV_per_atom": 0, "band_gap_eV": 0.64, "magnetic_order": "ferromagnetic", "kind_of_order_is_decided_in_this_method": false}, "notes_on_the_results": {"notes": ["Both edges belong to the majority spin.", "The remaining notes are on the crystal's structure and ground state.", "Learned potentials relaxed some other structures of this formula and put them higher, and DFT didn't calculate them, so one may still be lower.", "Its Eu has a moment of about 6 μB, which marks it as trivalent, or nearly so. The real trivalent ion has no moment in its ground state, since its orbital moment, which is left out here, cancels its spin. r²SCAN also puts its one empty majority-spin 4f level at or just above the Fermi level, which closes any real gap or makes it far too narrow.", "The magnetic order is undecided, since the lowest states are too close to rank with confidence.", "A distortion to a lower symmetry strains the crystal by up to 1.1% and shifts atoms by up to 0.06 Å, which is averaged out in the structure that is given."]}, "run_times": {"this_property": ["HSE06 single point with band energies (9 atoms, 50 k-points, bands at 4 k-points, spin-polarised): 15 s on 16 vCPUs (AMD EPYC)."]}}